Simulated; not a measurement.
{"formula": "LiMn(PO4)(OH)", "space_group": "P-1", "property": "band gap", "method": {"name": "HSE06, without phonons or spin–orbit coupling", "program": "dft", "known_error": "In our tests on 44 magnetic insulators of 3d metals, HSE06 missed the measured gap, mostly an edge of absorption, by 0.7 eV on average, and was usually too wide."}, "notes": ["Whether the gap is direct is judged in the zone of the magnetic cell, which is twice as large as the crystal's primitive cell and folds its bands.", "Excitations within a partly filled d shell can absorb light far below this gap.", "The remaining notes are on the crystal's structure and ground state.", "r²SCAN+U can choose the wrong magnetic order, or give one to a crystal that really has none."], "values": {"band_gap_eV": 2.63, "gap_type": "direct", "least_direct_gap_eV": 2.63, "sizes_of_the_largest_moments_within_atomic_spheres_μB": {"Mn": 3.38}}, "structure": {"cell": {"a": 5.116, "b": 5.469, "c": 7.145, "alpha": 106.31, "beta": 108.09, "gamma": 101.35}, "sites": [["Li", "2i", 0.2496, 0.6146, 0.1771], ["Mn", "1a", 0, 0, 0], ["Mn", "1b", 0, 0, 0.5], ["H", "2i", 0.3583, 0.0808, 0.3468], ["P", "2i", 0.3284, 0.6247, 0.7652], ["O", "2i", 0.1219, 0.6407, 0.8805], ["O", "2i", 0.1553, 0.9613, 0.2768], ["O", "2i", 0.2847, 0.7674, 0.6087], ["O", "2i", 0.3148, 0.3287, 0.6614], ["O", "2i", 0.3561, 0.2528, 0.0658]], "relaxed_in": "r²SCAN+U (U = 1.7 eV on Mn)", "starting_structure": "a calculated one from the Materials Project"}, "ground_state": {"method": "r²SCAN+U", "program": "dft", "energy_above_hull_meV_per_atom": 0, "band_gap_eV": 1.11, "magnetic_order": "antiferromagnetic"}, "run_times": {"this_property": ["HSE06 single point with band energies (36 atoms, 3×3×3 k-mesh, bands at 7 k-points, spin-polarised): 51 s on 16 vCPUs (AMD EPYC)."]}}